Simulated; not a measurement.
{"formula": "FeNb3Se10", "space_group": "Pm", "property": "relaxed structure and formation energy", "method": {"name": "r²SCAN+rVV10", "program": "dft", "known_error": "On layered crystals in our tests, it missed measured formation enthalpies by 0.08 eV per atom and volumes by 1.9% on average. Its competing phases and elements may have used any of our builds. Put on one zero, their energies agreed within 0.13 meV per atom in nine of ten, but about one magnetic run in fifty ended in another state."}, "notes": ["The hull is built from a list of measured and predicted phases of these elements, in the same method. Most of those were relaxed by a learned potential and then loosely by DFT, which in a few left the potential's cell as it was.", "In our tests the cohesive energies of 22 transition metals missed by 0.4 eV per atom on average, and a compound carries its elements' errors in proportion.", "The states at the Fermi level are averaged over about 0.1 eV.", "A label such as Nb1 counts that element's sites, in the structure's order.", "The formation energy is relative to ferromagnetic bcc Fe, bcc Nb and trigonal Se.", "Our list of phases has no other structure of this formula, so none was compared.", "Without a U, r²SCAN+rVV10 can turn an insulating sulfide or selenide with moments into a metal, as r²SCAN did GaV₄S₈ in our tests, though most such metals had no gap in HSE06 either.", "r²SCAN+rVV10 can give a metal moments that are too large, or that the real one lacks, and can choose the wrong order."], "caution": "Some of these results are doubtful; see the notes after them.", "structure": {"cell": {"a": 9.205, "b": 3.506, "c": 10.568, "beta": 115.05}, "sites": [["Fe", "1a", 0, 0, 0], ["Nb", "1a", 0.2751, 0, 0.5551], ["Nb", "1b", 0.0925, 0.5, 0.8252], ["Nb", "1b", 0.8316, 0.5, 0.2777], ["Se", "1a", 0.0475, 0, 0.2852], ["Se", "1a", 0.3084, 0, 0.8247], ["Se", "1a", 0.5988, 0, 0.149], ["Se", "1a", 0.7084, 0, 0.3954], ["Se", "1a", 0.8706, 0, 0.7378], ["Se", "1b", 0.059, 0.5, 0.5498], ["Se", "1b", 0.2094, 0.5, 0.0832], ["Se", "1b", 0.391, 0.5, 0.4325], ["Se", "1b", 0.5112, 0.5, 0.6775], ["Se", "1b", 0.8059, 0.5, 1.0082]], "relaxed_in": "r²SCAN+rVV10", "before_relaxation": {"source": "a calculated one from the Materials Project", "space_group": "Pm", "cell": {"a": 9.407, "b": 3.532, "c": 10.212, "beta": 113.16}, "sites": [["Fe", "1a", 0, 0, 0], ["Nb", "1a", 0.27, 0, 0.5321], ["Nb", "1b", 0.0916, 0.5, 0.8171], ["Nb", "1b", 0.8253, 0.5, 0.2602], ["Se", "1a", 0.0321, 0, 0.253], ["Se", "1a", 0.3041, 0, 0.8128], ["Se", "1a", 0.5929, 0, 0.1397], ["Se", "1a", 0.7123, 0, 0.3911], ["Se", "1a", 0.8775, 0, 0.7441], ["Se", "1b", 0.0582, 0.5, 0.5303], ["Se", "1b", 0.1926, 0.5, 0.0759], ["Se", "1b", 0.3856, 0.5, 0.4032], ["Se", "1b", 0.5009, 0.5, 0.6553], ["Se", "1b", 0.8135, 0.5, 0.989]]}}, "values": {"formation_energy_eV_per_atom": -0.73, "energy_above_hull_meV_per_atom": 17, "cohesive_energy_eV_per_atom": 4.46, "band_gap_eV": 0.0, "states_at_fermi_level_per_eV_per_atom": 0.29, "unenhanced_sommerfeld_coefficient_mJ_per_K2_per_mol_of_atoms": 0.69, "density_g_per_cm3": 6.04, "volume_Å3_per_atom": 22.07, "magnetic_order": "ferrimagnetic", "kind_of_order_is_decided_in_this_method": false, "net_moment_μB_per_formula_unit": 2.43, "dimensions_of_bonding": 2, "is_polar": true, "nearest_neighbours_Å": {"Se–Se": 2.35, "Fe–Se": 2.47, "Nb–Se": 2.47}, "neighbours": {"Fe": "6 Se (5 at 2.47 to 2.53 and 1 at 2.86 Å) and 2 Nb at 2.92 Å [FeSe₆ octahedron, uneven bonds, angles 76 to 109°]", "Nb1 and Nb3": "8 Se at 2.63 to 2.76 Å", "Nb2": "6 Se at 2.47 to 2.79 Å and 2 Fe at 2.92 Å [NbSe₆ octahedron, uneven bonds, angles 76 to 108°]", "Se1": "3 Nb (2 at 2.63 and 1 at 2.73 Å) and 1 Fe at 2.86 Å", "Se2": "3 Nb (2 at 2.65 and 1 at 2.73 Å)", "Se3, Se4, Se8 and Se9": "1 Se at 2.35 to 2.36 Å and 2 Nb at 2.65 to 2.66 Å", "Se5": "1 Fe at 2.51 Å and 2 Nb at 2.55 Å", "Se6": "4 Nb (2 at 2.63, 1 at 2.75 and 1 at 2.79 Å)", "Se7 and Se10": "1 Nb at 2.47 to 2.76 Å and 2 Fe at 2.47 to 2.53 Å"}, "shortest_distances_of_other_pairs_Å": {"Fe–Fe": 3.51, "Nb–Nb": 3.51}, "lowest_mixture_of_other_formulas": [{"formula": "NbSe3", "space_group": "P2_1/m", "share_of_atoms": 0.786, "formation_energy_eV_per_atom": -0.801, "structure_is_from": "the Materials Project"}, {"formula": "Fe4Se5", "space_group": "P4/n", "share_of_atoms": 0.161, "formation_energy_eV_per_atom": -0.396, "structure_is_from": "our own calculations"}, {"formula": "NbSe2", "space_group": "P6_3/mmc", "share_of_atoms": 0.054, "formation_energy_eV_per_atom": -1.009, "structure_is_from": "the Materials Project"}], "energy_above_that_mixture_meV_per_atom": 17}, "measured": ["Measured on FeNb3Se10 (P21/m): density 6.12 g/cm³.", "Measured on FeNb3Se10 (P21/m): density 6.15 g/cm³."], "notes_on_the_results": {"notes": ["DFT reaches this structure both by itself and after a learned potential has taken the relaxation's first steps. No distortion of lower symmetry was looked for, except any that an order of spins or orbitals brings, so the crystal may be unstable against one.", "Through its 6 Se, Fe shares edges with 2 Fe and 4 Nb, and a corner with 1 Nb. Through its 8 Se, Nb1 shares faces with 2 Nb, edges with 4 Nb, and a corner with 1 Fe. Through its 6 Se, Nb2 shares edges with 2 Fe and 4 Nb, and a corner with 1 Nb (Nb–Se–Nb 142°). Through its 8 Se, Nb3 shares faces with 2 Nb, edges with 2 Fe and 2 Nb, and a corner with 1 Nb.", "The strongest bonds, judged by their lengths, form layers, and the shortest contact between those is Se–Se at 3.34 Å.", "The magnetic order is undecided, since the lowest states are too close to rank with confidence."]}, "run_times": {"relaxation_and_ground_state": ["r²SCAN+rVV10 single point, 9 runs (spin-polarised): from 35 s (14 atoms, 40 k-points) to 2.6 min (28 atoms, 60 k-points, light settings) on 4 vCPUs, summing to 14 min.", "r²SCAN+rVV10 single point, 4 runs (light settings): from 9 s (14 atoms, 120 k-points) to 40 s (28 atoms, 60 k-points, spin-polarised) on 16 vCPUs, summing to 1.9 min.", "r²SCAN+rVV10 single point, 2 runs (28 atoms, 60 k-points, spin-polarised, light settings): 4 s each on one H100 GPU.", "r²SCAN+rVV10 relaxation, 4 runs: from 52 s (14 atoms, 140 k-points, 12 steps) to 2.7 min (28 atoms, 140 k-points, spin-polarised, 5 steps) on 16 vCPUs, summing to 5.6 min.", "r²SCAN+rVV10 relaxation, 3 runs (14 atoms): from 4 s (280 k-points, 2 steps) to 9 s (120 k-points, spin-polarised, 10 steps) on one H100 GPU, summing to 21 s.", "r²SCAN+rVV10 relaxation (14 atoms, 60 k-points, spin-polarised, 8 steps): 1.7 min on 4 vCPUs (AMD EPYC 9R45).", "r²SCAN+rVV10 single point (14 atoms, 120 k-points, spin-polarised, light settings): 83 s on 16 vCPUs (Intel Xeon 6975P-C).", "r²SCAN+rVV10 single point, 3 runs (spin-polarised, light settings): from 24 s (14 atoms, 128 k-points) to 2.1 min (56 atoms, 32 k-points) on 16 vCPUs (AMD EPYC), summing to 4.3 min.", "r²SCAN+rVV10 single point with band energies (14 atoms, 280 k-points, bands at 223 k-points, spin-polarised): 4.8 min on 16 vCPUs (AMD EPYC).", "Together these used 5.8 vCPU-hours and 29 s of an H100."]}}